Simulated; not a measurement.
{"formula": "Cs2CoF6", "space_group": "Fm-3m", "property": "shifts of the vibrations at Γ with pressure", "method": {"name": "harmonic modes at Γ, from force constants by displacements in r²SCAN+U, in cells with 2% less and more volume, with the shape and atoms relaxed, in the same magnetic order", "program": "The DFT code, with our own scripts for the modes and their slopes", "known_error": "We haven't tested a magnet's slopes against measurement, but in 14 insulators without moments, half of 62 measured slopes, all under 10 cm⁻¹ per GPa, were met within 0.4."}, "notes": ["A Grüneisen parameter is −d ln ν/d ln V, and a slope is that times the frequency over the bulk modulus, both at zero pressure and 0 K.", "In our tests, two codes' Grüneisen parameters differed by up to 0.15 for lines above 170 cm⁻¹, and mostly by up to 0.4 for those from 90 to 150, and none under 90 was compared. For a line near 90 cm⁻¹ that pressure softens fast, they were −5.9 and −4.4.", "Polar modes are taken at their transverse frequencies.", "The magnetic order lowers the symmetry, and so splits some lines. Their means are given.", "The remaining notes are on the crystal's structure and ground state.", "In our tests on five chlorides and bromides, the gap in r²SCAN with a U was up to 1.5 eV too narrow. We have tested no fluoride, whose gap may be several eV too narrow.", "r²SCAN+U can choose the wrong magnetic order, or give one to a crystal that really has none."], "caution": "Some of these results are doubtful; see the notes after them.", "structure": {"cell": {"a": 8.906}, "sites": [["Cs", "8c", 0.25, 0.25, 0.25], ["Co", "4a", 0, 0, 0], ["F", "24e", 0.2012, 0, 0]], "relaxed_in": "r²SCAN+U (U = 2.3 eV on Co)", "starting_structure": "a measured one from the Crystallography Open Database"}, "values": {"highest_mode_slope_cm-1_per_GPa": 3.5, "highest_mode_gruneisen_parameter": 0.11, "least_gruneisen_parameter_of_modes_from_50_cm-1": 0.1, "modes": [{"frequency_cm-1": 66, "symmetry": "T2g", "allowed_in": "Raman", "gruneisen_parameter": 2.2, "slope_cm-1_per_GPa": 7.5, "kinetic_energy_and_motion": "Cs 100%"}, {"frequency_cm-1": 89, "symmetry": "T1u", "allowed_in": "infrared", "gruneisen_parameter": 3.0, "slope_cm-1_per_GPa": 13.5, "kinetic_energy_and_motion": "Cs 39%, F 39%, Co 21%; shifts CoF₆ groups"}, {"frequency_cm-1": 92, "symmetry": "T1g", "allowed_in": "neither Raman nor infrared", "gruneisen_parameter": 3.7, "slope_cm-1_per_GPa": 17.7, "kinetic_energy_and_motion": "F 100%; turns CoF₆ groups"}, {"frequency_cm-1": 244, "symmetry": "T2u", "allowed_in": "neither Raman nor infrared", "gruneisen_parameter": 0.54, "slope_cm-1_per_GPa": 6.8, "kinetic_energy_and_motion": "F 100%; bends CoF₆ groups"}, {"frequency_cm-1": 295, "symmetry": "T2g", "allowed_in": "Raman", "gruneisen_parameter": 0.33, "slope_cm-1_per_GPa": 5.0, "kinetic_energy_and_motion": "F 100%; bends CoF₆ groups"}, {"frequency_cm-1": 339, "symmetry": "T1u", "allowed_in": "infrared", "gruneisen_parameter": 0.15, "slope_cm-1_per_GPa": 2.6, "kinetic_energy_and_motion": "F 81%, Co 19%; bends CoF₆ groups"}, {"frequency_cm-1": 462, "symmetry": "Eg", "allowed_in": "Raman", "gruneisen_parameter": 0.1, "slope_cm-1_per_GPa": 2.4, "kinetic_energy_and_motion": "F 100%; stretches Co–F antisymmetrically"}, {"frequency_cm-1": 570, "symmetry": "A1g", "allowed_in": "Raman", "gruneisen_parameter": 0.11, "slope_cm-1_per_GPa": 3.2, "kinetic_energy_and_motion": "F 100%; stretches Co–F symmetrically"}, {"frequency_cm-1": 626, "symmetry": "T1u", "allowed_in": "infrared", "gruneisen_parameter": 0.11, "slope_cm-1_per_GPa": 3.5, "kinetic_energy_and_motion": "F 53%, Co 47%; stretches Co–F antisymmetrically"}], "bulk_modulus_GPa": 19}, "ground_state": {"method": "r²SCAN+U", "program": "dft", "energy_above_hull_meV_per_atom": 0, "magnetic_order": "ferromagnetic", "kind_of_order_is_decided_in_this_method": false}, "notes_on_the_results": {"notes": ["In frozen waves, with the same functional and other k-points, the mode nearest to the one at 244 cm⁻¹ lies at 230, so that frequency is doubtful.", "A separate calculation of its harmonic spectrum, by frozen waves, found no imaginary mode at its own wavevectors.", "The remaining notes are on the crystal's structure and ground state.", "The magnetic order is undecided, since the lowest states are too close to rank with confidence.", "The gap depends on the order: in r²SCAN+U and on the same k-points, another state, with opposed spins and no net moment, has a gap that is 0.06 eV wider."]}, "run_times": {"this_property": ["r²SCAN+U relaxation in a fixed cell, 5 runs (9 atoms, 6×6×6 k-mesh, spin-polarised): from 8 s to 13 s (both of those: 1 step) on 16 vCPUs (AMD EPYC), summing to 53 s.", "r²SCAN+U finite-difference Γ-point phonons with their ground state, 3 runs (9 atoms, 108 k-points, spin-polarised): 33 to 53 s each on 16 vCPUs, summing to 2.0 min.", "Together these used 46 vCPU-minutes."]}}